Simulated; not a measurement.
{"formula": "CsLaTeCl2", "space_group": "Cmcm", "property": "effective masses", "method": {"name": "r²SCAN+rVV10 without spin–orbit coupling or phonons, as the bare bands' conductivity masses, averaged over each edge's carriers at 300 K", "program": "The DFT code and BoltzTraP2 26.3.1", "known_error": "We have no test on bands as narrow as its holes', whose masses depend strongly on the functional, and whose real carriers often hop as small polarons, while in our tests the electrons' masses of 12 semiconductors were 8% off HSE06's."}, "notes": ["A carrier's mass is the harmonic mean over directions.", "The distance to the next band is the least at one k-point, among the states within 0.1 eV of the edge.", "Spin–orbit coupling on its heavy atoms can change the masses markedly.", "Values are capped at 50 mₑ. A heavier mass is only rough, and the interpolation's noise can make it far too light.", "Coordinates of k are in the reciprocal axes of the conventional cell.", "The remaining notes are on the crystal's structure and ground state.", "The gap in r²SCAN+rVV10 is typically 20 to 30% too narrow, by our tests.", "With spin–orbit coupling a gap in r²SCAN+rVV10 is usually too narrow, so it needn't be nearer the real one than the gap without."], "caution": "Some of these results are doubtful; see the notes after them.", "values": {"electron_mass_mₑ": 0.44, "electron_masses_by_direction_mₑ": {"along a": 0.29, "along c": 0.3, "along b": "over 50"}, "electron_density_of_states_mass_mₑ": 1.2, "effective_density_of_conduction_states_at_300_K_per_cm3": 3.4e+19, "conduction_bottom_at": "zone-boundary point k = (0, 1, 0)", "distance_to_the_next_conduction_band_eV": 1.51, "hole_mass_mₑ": 11, "hole_masses_by_direction_mₑ": {"along a": 7.2, "along c": 8.2, "along b": 47}, "hole_density_of_states_mass_mₑ": 11, "effective_density_of_valence_states_at_300_K_per_cm3": 9.1e+20, "valence_top_at": "near k = (0.47, 1, 0)", "distance_to_the_next_valence_band_eV": 0.0}, "structure": {"cell": {"a": 4.61, "b": 18.206, "c": 9.234}, "sites": [["Cs", "4c", 0, 0.2805, 0.25], ["La", "4a", 0, 0, 0], ["Te", "4c", 0, 0.5051, 0.25], ["Cl", "8f", 0, 0.1505, 0.514]], "relaxed_in": "r²SCAN+rVV10", "starting_structure": "a calculated one from the Alexandria database"}, "ground_state": {"method": "r²SCAN+rVV10", "program": "dft", "energy_above_hull_meV_per_atom": 80, "magnetic_order": "none"}, "notes_on_the_results": {"notes": ["Electrons, whose edge lies at the zone-boundary point k = (0, 1, 0): 0.29 mₑ along a, 0.30 along c and 25000 along b, with a harmonic mean of 0.44. Their density-of-states mass, with all bands and valleys, is 1.21 mₑ. At the edge's own wavevector, the next band lies 1.66 eV higher. Among the states within 0.1 eV of the edge, that vertical distance falls to about 1.51 eV.", "HSE06 puts the valence top at zone-boundary point k = (0.5, 0.5, 0), so the holes' masses may differ from these.", "With spin–orbit coupling the valence top is at Γ, so the holes' masses may differ from these."]}, "run_times": {"this_property": ["r²SCAN+rVV10 single point with band energies, 6 runs (10 atoms, 24 k-points): from 6 s (bands at 37 k-points) to 44 s (bands at 320 k-points) on 16 vCPUs (Intel Xeon), summing to 2.3 min.", "r²SCAN+rVV10 single point with band energies (10 atoms, 24 k-points, bands at 2 k-points): 10 s on 4 vCPUs (Intel Xeon).", "BoltzTraP2, band interpolation and Boltzmann transport (10 atoms, 5 bands, 678 irreducible k-points): 15 s on 4 vCPUs (AMD EPYC).", "Together these used 38 vCPU-minutes."]}}